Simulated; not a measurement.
{"material": "amorphous Hf₀.₆Sn₀.₄O₂ on GaN", "family": "amorphous insulators on GaN and silicon carbide", "design": {"channel": "GaN", "host": "Hf", "guest": "Sn", "share": 0.4, "nitrogen": 0}, "what": "one cell of amorphous Hf₀.₆Sn₀.₄O₂", "formula": "Hf21Sn14O70", "method": "Quenched from the melt with the learned potential PET-MAD, which also gave the vibrations, and relaxed with its cell in r²SCAN (our DFT code). The gap with vibrations is from one snapshot, so its difference from the gap at rest is noisy. A gap is at Γ. It passes over one filled level for every 20 anions, and up to as many empty ones that are spread over fewer than ten atoms. The optical permittivity is from r²SCAN in VASP.", "check_against_measurements": {"summary": "Barriers for holes were compared with 18 photoemission values from three groups, mostly of simple oxides on GaN. A change of insulator within one group's values was 0.63 eV off, against 1.03 eV for predicting no change, but among the metal oxides alone it was hardly better than predicting no change. Barriers for electrons failed the same check (1.6 eV off, no better than no change), and oxynitrides, the interface's own dipole and the other properties are unchecked.", "properties": {"barrier for holes": {"bar": "missed, with an error in a change of 0.63 eV, where 0.5 was allowed and predicting no change gives 1.03", "least_change_taken_as_resolved": "0.65 eV"}}, "failed": {"barrier for electrons": "an error in a change of 1.63 eV, against a bar of 0.50 and 1.60 for predicting no change"}}, "known_limit": "Against 12 measured cases on GaN and SiC, ten of this method's conduction edges were within about 0.8 eV, as often high as low. MgO's was about 3 eV too low, and that of an oxide of Al and Ti 1.5 eV too high. So a change in the barrier for electrons between insulators was no better than predicting none.", "caveats": ["By our own rule, a cell is partly crystallised if its cations' strongest Bragg peak is over half a perfect crystal's. Glassy ones have 0.15 to 0.4 of it, and some lie between.", "The hybrid's gaps of these glasses can miss those of real films by about 2 eV either way. Silica's is 9.9 eV against a measured 8.9 (Afanas'ev and Stesmans, 2000), and MgO's barriers on GaN are 2.3 eV for holes and 0.1 for electrons, against a measured 1.2 and 2.8 (Supardan and colleagues, 2019)."], "quench_ps": 14.4, "partly_crystallised": false, "density_g_cm3": 7.821, "optical_permittivity_zz": 4.024, "gap_ev": {"r2scan": 3.074, "hse06": 4.123, "dielectric_dependent_pbe0": 4.856, "dielectric_dependent_pbe0_with_vibrations": 4.747}, "cations": {"Hf": {"anions_around": 6.333, "median_bond_angstrom": 2.098}, "Sn": {"anions_around": 5.714, "median_bond_angstrom": 2.058}}, "largest_force_left_ev_angstrom": 0.047, "structure_from_learned_potential": {"lattice_angstrom": [[11.131, 0.0, 0.0], [0.0, 11.131, 0.0], [0.0, 0.0, 11.131]], "sites_fractional": [["O", 0.2552, 0.399, 0.6996], ["O", 0.0462, 0.2722, 0.3537], ["O", 0.051, 0.0772, 0.9979], ["O", 0.0145, 0.8772, 0.6853], ["O", 0.3504, 0.0717, 0.0137], ["O", 0.986, 0.5045, 0.3831], ["Hf", 0.481, 0.4921, 0.0581], ["Hf", 0.3106, 0.5797, 0.2744], ["Sn", 0.3482, 0.8312, 0.7765], ["Hf", 0.2617, 0.34, 0.1346], ["Hf", 0.9019, 0.7617, 0.751], ["Hf", 0.0978, 0.5005, 0.7428], ["Hf", 0.7265, 0.9541, 0.5034], ["O", 0.4801, 0.9003, 0.2122], ["O", 0.8372, 0.8872, 0.8827], ["O", 0.2398, 0.9325, 0.1712], ["Hf", 0.2186, 0.719, 0.5212], ["O", 0.7553, 0.594, 0.4023], ["O", 0.9952, 0.6426, 0.8599], ["Sn", 0.1305, 0.0131, 0.6797], ["O", 0.3256, 0.7568, 0.3782], ["O", 0.5386, 0.1202, 0.1416], ["Sn", 0.7259, 0.2292, 0.4084], ["Hf", 0.9388, 0.2258, 0.6366], ["O", 0.6175, 0.3507, 0.3369], ["O", 0.343, 0.6893, 0.6652], ["O", 0.0684, 0.8263, 0.0342], ["O", 0.7547, 0.5086, 0.8653], ["O", 0.7144, 0.7646, 0.7502], ["O", 0.2936, 0.5394, 0.0676], ["Sn", 0.888, 0.8459, 0.0501], ["Hf", 0.1631, 0.6485, 0.0045], ["O", 0.2909, 0.1074, 0.6484], ["Sn", 0.7619, 0.6482, 0.221], ["O", 0.4714, 0.9506, 0.7185], ["O", 0.0666, 0.9947, 0.3158], ["O", 0.1713, 0.4434, 0.2598], ["O", 0.8101, 0.2342, 0.759], ["Hf", 0.1886, 0.972, 0.0016], ["O", 0.3709, 0.3253, 0.9955], ["O", 0.305, 0.7947, 0.9638], ["O", 0.0711, 0.7571, 0.424], ["O", 0.5179, 0.1527, 0.5573], ["Sn", 0.4137, 0.9991, 0.5513], ["O", 0.575, 0.5703, 0.6544], ["O", 0.9993, 0.3957, 0.8548], ["O", 0.3327, 0.0408, 0.3931], ["Hf", 0.4744, 0.7855, 0.0431], ["O", 0.8181, 0.9903, 0.1222], ["O", 0.5077, 0.7814, 0.8507], ["Hf", 0.3727, 0.0498, 0.2081], ["O", 0.6951, 0.0054, 0.6732], ["O", 0.5709, 0.6445, 0.0011], ["Sn", 0.5049, 0.7666, 0.3441], ["O", 0.4035, 0.4266, 0.2198], ["O", 0.0917, 0.3014, 0.0817], ["O", 0.4424, 0.6746, 0.1842], ["O", 0.624, 0.1006, 0.8726], ["O", 0.6111, 0.9034, 0.0154], ["O", 0.8182, 0.1289, 0.5258], ["Hf", 0.3929, 0.5211, 0.711], ["O", 0.2524, 0.5484, 0.4515], ["O", 0.5927, 0.3343, 0.0365], ["O", 0.249, 0.2777, 0.4752], ["O", 0.2143, 0.9452, 0.8235], ["O", 0.6837, 0.0571, 0.3512], ["Hf", 0.6441, 0.9157, 0.8298], ["Sn", 0.0926, 0.8301, 0.2589], ["Hf", 0.6286, 0.6173, 0.8204], ["Sn", 0.6072, 0.484, 0.4873], ["O", 0.8474, 0.4949, 0.1792], ["O", 0.2601, 0.8896, 0.5961], ["Hf", 0.9922, 0.3902, 0.2154], ["Sn", 0.3654, 0.2655, 0.6175], ["O", 0.4848, 0.2517, 0.7754], ["Hf", 0.4908, 0.194, 0.9637], ["O", 0.8337, 0.8221, 0.4997], ["Hf", 0.6453, 0.185, 0.7069], ["O", 0.4511, 0.4126, 0.5684], ["O", 0.498, 0.5974, 0.4018], ["O", 0.6282, 0.5259, 0.1751], ["Hf", 0.9171, 0.653, 0.48], ["O", 0.0404, 0.1567, 0.7717], ["O", 0.8686, 0.6205, 0.6423], ["Hf", 0.6556, 0.9828, 0.1818], ["O", 0.9184, 0.7724, 0.2249], ["O", 0.2247, 0.5822, 0.8405], ["O", 0.7032, 0.338, 0.5589], ["O", 0.4766, 0.507, 0.8628], ["O", 0.8083, 0.6821, 0.0401], ["O", 0.0604, 0.1081, 0.5457], ["Sn", 0.1299, 0.4136, 0.4512], ["O", 0.0919, 0.6182, 0.6072], ["O", 0.8643, 0.3319, 0.0381], ["O", 0.0291, 0.3778, 0.6029], ["Sn", 0.8935, 0.516, 0.9691], ["Sn", 0.9891, 0.2339, 0.9404], ["Hf", 0.1535, 0.1301, 0.3859], ["O", 0.2596, 0.1895, 0.2313], ["O", 0.8313, 0.2713, 0.2648], ["O", 0.5483, 0.8874, 0.4791], ["O", 0.1827, 0.6902, 0.1929], ["O", 0.0399, 0.533, 0.0704], ["O", 0.6704, 0.8, 0.2625], ["Sn", 0.7102, 0.3651, 0.1678]]}, "structure_after_r2scan": {"lattice_angstrom": [[11.135, -0.198, 0.426], [-0.198, 11.101, -0.17], [0.426, -0.17, 11.238]], "sites_fractional": [["O", 0.2592, 0.3996, 0.6986], ["O", 0.0283, 0.2679, 0.3605], ["O", 0.074, 0.0731, 0.9939], ["O", 0.0222, 0.8751, 0.6749], ["O", 0.3684, 0.0584, 0.0148], ["O", 0.9666, 0.5027, 0.3795], ["Hf", 0.4783, 0.4912, 0.056], ["Hf", 0.2997, 0.5815, 0.2771], ["Sn", 0.3752, 0.8455, 0.778], ["Hf", 0.2546, 0.3355, 0.1377], ["Hf", 0.9378, 0.7369, 0.7465], ["Hf", 0.1058, 0.4911, 0.7511], ["Hf", 0.7156, 0.9564, 0.4987], ["O", 0.4809, 0.9032, 0.2121], ["O", 0.8754, 0.8839, 0.8886], ["O", 0.2424, 0.9287, 0.1722], ["Hf", 0.208, 0.7298, 0.5354], ["O", 0.7396, 0.6016, 0.3861], ["O", 0.0012, 0.6217, 0.8692], ["Sn", 0.1316, 0.018, 0.6844], ["O", 0.3174, 0.756, 0.3792], ["O", 0.5504, 0.1217, 0.1468], ["Sn", 0.6967, 0.2358, 0.4216], ["Hf", 0.93, 0.2232, 0.6376], ["O", 0.59, 0.3465, 0.3406], ["O", 0.3465, 0.7056, 0.6664], ["O", 0.0814, 0.8163, 0.0334], ["O", 0.764, 0.4968, 0.8641], ["O", 0.7516, 0.7435, 0.7747], ["O", 0.2912, 0.5311, 0.0671], ["Sn", 0.9032, 0.84, 0.0562], ["Hf", 0.1656, 0.637, 0.0107], ["O", 0.2862, 0.1266, 0.6446], ["Sn", 0.7509, 0.6481, 0.2104], ["O", 0.4642, 0.9794, 0.6993], ["O", 0.0592, 0.9908, 0.3201], ["O", 0.1591, 0.4437, 0.2624], ["O", 0.7932, 0.2371, 0.7534], ["Hf", 0.2038, 0.9633, 0.9997], ["O", 0.3749, 0.3158, 0.0035], ["O", 0.3197, 0.7974, 0.9579], ["O", 0.0701, 0.7521, 0.4283], ["O", 0.523, 0.1665, 0.5463], ["Sn", 0.4061, 0.0105, 0.5402], ["O", 0.5756, 0.5867, 0.6538], ["O", 0.0095, 0.3818, 0.8643], ["O", 0.3318, 0.0592, 0.3895], ["Hf", 0.4827, 0.79, 0.0396], ["O", 0.8332, 0.9861, 0.1294], ["O", 0.5323, 0.8044, 0.8448], ["Hf", 0.377, 0.0517, 0.2071], ["O", 0.7045, 0.9768, 0.6774], ["O", 0.5732, 0.646, 0.9904], ["Sn", 0.4966, 0.7685, 0.3388], ["O", 0.3925, 0.4302, 0.2193], ["O", 0.0844, 0.2942, 0.0919], ["O", 0.4378, 0.6758, 0.1779], ["O", 0.634, 0.0807, 0.8791], ["O", 0.636, 0.8934, 0.0245], ["O", 0.7915, 0.1398, 0.536], ["Hf", 0.3927, 0.5351, 0.7194], ["O", 0.2291, 0.5546, 0.4578], ["O", 0.5952, 0.3375, 0.037], ["O", 0.236, 0.2904, 0.4597], ["O", 0.2222, 0.9431, 0.817], ["O", 0.6809, 0.0615, 0.353], ["Hf", 0.6984, 0.907, 0.8467], ["Sn", 0.0972, 0.8277, 0.2644], ["Hf", 0.6432, 0.6026, 0.8175], ["Sn", 0.6024, 0.5, 0.4814], ["O", 0.8334, 0.4885, 0.172], ["O", 0.252, 0.9062, 0.5766], ["Hf", 0.974, 0.3869, 0.2198], ["Sn", 0.3509, 0.2802, 0.5851], ["O", 0.5058, 0.2415, 0.7955], ["Hf", 0.5027, 0.191, 0.9644], ["O", 0.823, 0.8339, 0.4669], ["Hf", 0.6405, 0.1567, 0.7133], ["O", 0.451, 0.4248, 0.571], ["O", 0.4893, 0.6038, 0.4024], ["O", 0.6176, 0.5268, 0.1714], ["Hf", 0.8983, 0.6686, 0.4493], ["O", 0.0197, 0.1484, 0.7752], ["O", 0.8771, 0.6347, 0.6125], ["Hf", 0.6633, 0.9857, 0.1856], ["O", 0.924, 0.7611, 0.2294], ["O", 0.2357, 0.5747, 0.8447], ["O", 0.7087, 0.3733, 0.5396], ["O", 0.4771, 0.5035, 0.8596], ["O", 0.8147, 0.6794, 0.0398], ["O", 0.0571, 0.1074, 0.5519], ["Sn", 0.1074, 0.4179, 0.446], ["O", 0.0974, 0.6403, 0.6559], ["O", 0.861, 0.3131, 0.0406], ["O", 0.0247, 0.3819, 0.6105], ["Sn", 0.8914, 0.4987, 0.975], ["Sn", 0.9963, 0.2217, 0.9503], ["Hf", 0.1413, 0.1331, 0.383], ["O", 0.2519, 0.1824, 0.2251], ["O", 0.8115, 0.2785, 0.2731], ["O", 0.5377, 0.8918, 0.4715], ["O", 0.1814, 0.686, 0.1937], ["O", 0.0353, 0.5234, 0.0749], ["O", 0.6665, 0.8029, 0.2567], ["Sn", 0.6889, 0.3602, 0.1792]]}, "run_times": ["r²SCAN and HSE06 on the channel's crystal in our DFT code (4 atoms): 11 s on 16 vCPUs (Intel Xeon).", "melt, quench and vibrations of the glass with PET-MAD, 6 runs (105 atoms): 2,348 to 2,529 s each on 4 vCPUs (AMD EPYC).", "r²SCAN relaxation of the glass in our DFT code, 6 runs (105 atoms): 312 to 804 s each on 16 vCPUs (AMD EPYC, Intel Xeon).", "levels of the glass in our DFT code, once with HSE06 and twice with dielectric-dependent PBE0, 6 runs (105 atoms): 402 to 939 s each on 16 vCPUs (AMD EPYC, Intel Xeon).", "melt and quench of the insulator on the channel with PET-MAD, 10 runs (282 atoms): 832 to 1,632 s each on 16 vCPUs (AMD EPYC, Intel Xeon).", "r²SCAN relaxation of the stack in our DFT code, 10 runs (372 atoms): 363 to 1,098 s each on 16 vCPUs (AMD EPYC, Intel Xeon)."]}